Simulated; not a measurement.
{"formula": "C8H7N3O3S", "space_group": "P-1", "property": "band gap", "method": {"name": "HSE06, without phonons or spin–orbit coupling, but for the values that name the coupling", "program": "dft", "known_error": "In our tests on crystals of molecules or rare-gas atoms, HSE06's gap was 2 to 4.6 eV narrower than our G₀W₀'s and 3.8 narrower than one measured band gap, though 0.3 above one edge of absorption."}, "notes": ["HSE06's band edges were sought on its k-mesh, at points where the ground state's bands lie at or near their edges, and where its own levels pointed to a narrower gap. So a place that symmetry doesn't fix is usually taken from those bands, and is only rough.", "Coordinates of k are in the reciprocal axes of the conventional cell."], "values": {"band_gap_eV": 4.07, "gap_type": "indirect", "valence_top_at": "Γ", "conduction_bottom_at": "near k = (0.41, 0.28, 0.07)", "least_direct_gap_eV": 4.12, "least_direct_gap_at": "zone-boundary point k = (0, 0.5, 0)", "band_gap_with_spin_orbit_eV": 4.07}, "structure": {"cell": {"a": 6.736, "b": 7.119, "c": 10.071, "alpha": 97.93, "beta": 105.94, "gamma": 100.29}, "sites": [["C", "2i", 0.0688, 0.4315, 0.2018], ["C", "2i", 0.1679, 0.5535, 0.347], ["C", "2i", 0.1994, 0.2526, 0.4526], ["C", "2i", 0.2258, 0.4543, 0.4694], ["C", "2i", 0.2522, 0.1663, 0.5693], ["C", "2i", 0.3069, 0.5704, 0.6047], ["C", "2i", 0.3263, 0.285, 0.7023], ["C", "2i", 0.3556, 0.4871, 0.7221], ["H", "2i", -0.0051, 0.5191, 0.131], ["H", "2i", 0.0481, 0.6972, 0.8005], ["H", "2i", 0.1371, 0.1602, 0.3489], ["H", "2i", 0.1913, 0.3806, 0.1641], ["H", "2i", 0.2327, 0.0099, 0.5554], ["H", "2i", 0.3274, 0.7267, 0.6165], ["H", "2i", 0.4131, 0.576, 0.8273], ["O", "2i", 0.2032, 0.7312, 0.3672], ["O", "2i", 0.3171, 0.9718, 0.8126], ["O", "2i", 0.3079, 0.2835, 0.9566], ["N", "2i", 0.1571, 0.9792, 0.1326], ["N", "2i", 0.2577, 0.8755, 0.1114], ["N", "2i", 0.3516, 0.7509, 0.0787], ["S", "2i", 0.3789, 0.1806, 0.8527]], "relaxed_in": "r²SCAN+rVV10", "starting_structure": "a measured one from the Crystallography Open Database"}, "ground_state": {"method": "r²SCAN+rVV10", "program": "dft", "energy_above_hull_meV_per_atom": 363, "band_gap_eV": 2.96, "magnetic_order": "none"}, "notes_on_the_results": {"notes": ["Spin–orbit coupling doesn't change the gap in r²SCAN on this structure, and so is taken not to change HSE06's.", "The remaining notes are on the crystal's structure and ground state.", "Its volume ends 8% smaller than in the measured structure from which it began. The calculation leaves out thermal and zero-point expansion."]}, "run_times": {"this_property": ["HSE06 single point with band energies (44 atoms, 24 k-points, bands at 6 k-points): 21 s on 32 vCPUs (AMD EPYC).", "r²SCAN single point, 2 runs (44 atoms): 9 s (24 k-points) and 28 s (120 k-points) on 16 vCPUs (Intel Xeon).", "r²SCAN single point with band energies, 3 runs (44 atoms, 24 k-points): from 9 s (bands at 53 k-points) to 21 s (bands at 92 k-points) on 16 vCPUs, summing to 40 s.", "r²SCAN+SOC single point with band energies (44 atoms, 24 k-points, with a search for the band edges over many further k-points): 20 s on 16 vCPUs (Intel Xeon).", "Together these used 37 vCPU-minutes.", "Of these, the runs added for a study of the band edges with spin–orbit coupling (methods run: r²SCAN, r²SCAN+SOC) used 26 vCPU-minutes.", "A calculation may also rest on runs that weren't added for it."]}}